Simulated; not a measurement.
{"formula": "GdNiBi", "space_group": "F-43m", "property": "band gap and magnetic moments under pressure", "method": {"name": "r²SCAN, from cells of slightly less and more volume with the shape and atoms relaxed, at 0 K", "program": "dft", "known_error": "In our tests of r²SCAN on nine mostly stiff crystals without moments, the gap's dE/d ln V was on average 1.0 eV from the measured one and its dE/dP 7 meV per GPa, though a soft crystal's error per GPa can be many times that, and those tests say nothing of a magnet's slopes."}, "notes": ["The slopes leave out spin–orbit coupling, which can change them.", "The remaining notes are on the crystal's structure and ground state.", "Without spin–orbit coupling, the gap in r²SCAN of a compound of Pb, Bi or Po can be far wider than the real one, as it is in PbTe and Bi₂Te₃.", "r²SCAN can choose the wrong magnetic order, or give one to a crystal that really has none."], "caution": "Some of these results are doubtful; see the notes after them.", "structure": {"cell": {"a": 6.491}, "sites": [["Gd", "4a", 0, 0, 0], ["Ni", "4c", 0.25, 0.25, 0.25], ["Bi", "4b", 0.5, 0.5, 0.5]], "relaxed_in": "r²SCAN", "starting_structure": "a calculated one from the Materials Project"}, "values": {"gap_slope_with_pressure_meV_per_GPa": 3.9, "gap_slope_with_log_volume_eV": -0.33, "least_direct_gap_slope_with_log_volume_eV": -7.16, "log_moment_slope_with_log_volume": 0.07, "hydrostatic_bulk_modulus_GPa": 85.4}, "ground_state": {"method": "r²SCAN", "program": "dft", "energy_above_hull_meV_per_atom": 4, "band_gap_eV": 0.36, "band_gap_with_spin_orbit_eV": 0.27, "magnetic_order": "antiferromagnetic"}, "notes_on_the_results": {"notes": ["With 1% less and more volume (steps of 0.01 in ln V), and the shape and atoms relaxed, in the same magnetic order, the pressure changes by +0.87 and −0.83 GPa, which is a bulk modulus of 85.4 GPa.", "The r²SCAN gap changes by +4 meV when squeezed and by −3 meV when stretched, so dE/d ln V is −0.33 eV and dE/dP is 3.9 meV per GPa.", "The least direct gap changes by +72 meV when squeezed and by −72 meV when stretched, so its dE/d ln V is −7.16 eV and its dE/dP is 83.9 meV per GPa.", "The integral of the spin density's size, which is 2.47 μB per atom, changes by −0.07% when squeezed and by +0.07% when stretched, so d ln m/d ln V is 0.07.", "A slope of under 1 eV in the volume is within the method's error, so even its sign is unsure."]}, "run_times": {"this_property": ["r²SCAN relaxation in a fixed cell, 5 runs (6 atoms, 256 k-points, spin-polarised): from 8 s (1 step) to 17 s (2 steps) on 16 vCPUs (AMD EPYC), summing to 66 s.", "r²SCAN single point with band energies, 3 runs (6 atoms, 256 k-points, bands at 39 k-points, spin-polarised): 24 to 28 s each on 4 vCPUs (AMD EPYC), summing to 78 s.", "Together these used 23 vCPU-minutes."]}}